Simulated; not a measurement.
{"formula": "ThNI", "space_group": "P4/nmm", "property": "spin–orbit splittings at the band edges", "method": {"name": "r²SCAN with spin–orbit coupling", "program": "dft", "known_error": "In our tests on 11 semiconductors with no atom heavier than tellurium, r²SCAN's split-off energies were typically 5% under the measured ones (in Carrier and Wei, arXiv:cond-mat/0403409), while its gaps are usually too narrow, and its spin splittings have had only one test against measurement (Sakano et al., arXiv:1205.3005)."}, "notes": ["The bands, and so the gap, were made self-consistent with spin–orbit coupling, with no atom moved.", "The crystal has an inversion, which with time reversal keeps every level twofold, so no band's spins are split.", "The remaining notes are on the crystal's structure and ground state.", "The gap in r²SCAN+rVV10 is typically 20 to 30% too narrow, by our tests.", "With spin–orbit coupling a gap in r²SCAN+rVV10 is usually too narrow, so it needn't be nearer the real one than the gap without."], "caution": "Some of these results are doubtful; see the notes after them.", "values": {"r²SCAN_gap_without_the_coupling_eV": 3.06, "r²SCAN_gap_with_the_coupling_eV": 2.83, "valence_top_at": "Γ", "conduction_bottom_at": "Γ", "valence_spin_splitting_meV": 0, "valence_spin_splitting_coefficient_α_eV_Å": 0, "conduction_spin_splitting_meV": 0, "conduction_spin_splitting_coefficient_α_eV_Å": 0}, "structure": {"origin_choice": 2, "cell": {"a": 4.108, "c": 9.267}, "sites": [["Th", "2c", 0.25, 0.25, 0.1227], ["N", "2a", 0.75, 0.25, 0], ["I", "2c", 0.25, 0.25, 0.6643]], "relaxed_in": "r²SCAN+rVV10", "starting_structure": "a calculated one from the Materials Project"}, "ground_state": {"method": "r²SCAN+rVV10", "program": "dft", "energy_above_hull_meV_per_atom": 0, "magnetic_order": "none"}, "notes_on_the_results": {"notes": ["Without the coupling, the valence edge at Γ has three levels within 416 meV. With it, the second pair of levels there lies 235 meV lower than the first, and the third 855 meV lower. The closest fit to one threefold level has a split-off energy of 638 meV. That doesn't count as a value, since levels so far apart may be unrelated, and fit by chance.", "Without the coupling, the conduction edge isn't a threefold level that lies clear of the other bands, so it gets no split-off energy."]}, "run_times": {"this_property": ["r²SCAN single point, 2 runs (6 atoms): 3 s (64 k-points) and 8 s (256 k-points) on 4 vCPUs (Intel Xeon).", "r²SCAN single point with band energies, 2 runs (6 atoms, 64 k-points): 4 s (bands at 10 k-points) and 9 s (bands at 55 k-points) on 4 vCPUs (Intel Xeon).", "r²SCAN+SOC single point with band energies (6 atoms, 64 k-points, with a search for the band edges): 36 s on 16 vCPUs (AMD EPYC).", "Together these used 11 vCPU-minutes."]}}